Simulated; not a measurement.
{"formula": "Hf6NiSb2", "space_group": "P-62m", "property": "pair of antisites", "of": {"defect": "Ni and Sb on each other's sites", "charge": 0}, "method": {"name": "r²SCAN supercell, relaxed in a fixed cell", "program": "dft", "known_error": "It wasn't checked against measurement; in our tests larger cells changed it by up to 0.52 eV, and may change it by more where the two atoms aren't neighbours or leave their sites."}, "notes": ["Two nearby atoms of unlike elements, from among Hf, Ni and Sb, were exchanged in a supercell of 54 atoms that repeats every 10.5 Å, and all atoms were relaxed in the fixed cell.", "An element's sites are numbered in the order in which the structure lists them.", "The values leave out spin–orbit coupling."], "structure": {"cell": {"a": 7.676, "c": 3.614}, "sites": [["Hf", "3f", 0.3988, 0, 0], ["Hf", "3g", 0.7604, 0, 0.5], ["Ni", "1a", 0, 0, 0], ["Sb", "2d", "1/3", "2/3", 0.5]], "relaxed_in": "r²SCAN", "starting_structure": "a calculated one from the Materials Project"}, "values": {"energy_to_exchange_two_nearby_atoms_eV": 2.37}, "ground_state": {"method": "r²SCAN", "program": "dft", "energy_above_hull_meV_per_atom": 0, "magnetic_order": "none"}, "notes_on_the_results": {"notes": ["The cheapest pair that stays exchanged is Ni–Sb (4.79 Å), whose exchange takes 2.37 eV.", "The mean distance to the atoms that were nearest to each site goes from 2.58 to 2.79 Å with Sb on Ni's site (6 Hf) and from 2.97 to 2.86 Å with Ni on Sb's site (9 Hf, which end at 2.79 to 2.96 Å).", "A learned potential (PET-OMat) gave DFT its first guesses, and found no other low minimum by pushing the atoms around this pair, leaving aside any in which it goes back. Also relaxed: Hf2–Sb (2.98 Å), 0.74 eV higher; Hf2–Ni (5.72 Å), 1.74 eV higher; another Hf2–Ni (5.72 Å), 1.77 eV higher. Part of that comparison is only on the relaxation's coarser k-points. Hf2–Ni (2.58 Å) doesn't count, since on relaxing one of the two atoms goes back to its own site. Further pairs were relaxed only with that potential, which puts Hf1–Sb (2.96 Å) and Hf1–Ni (3.06 Å) higher, though it can misrank them."]}, "run_times": {"this_property": ["The learned potential PET-OMat, relaxations of a supercell with an antisite pair, 2 runs (54 atoms): 22 s (2 defect positions) and 32 s (5 defect positions) on 16 vCPUs.", "r²SCAN relaxation in a fixed cell, 7 runs (54 atoms, 3×3×3 k-mesh): from 2.7 min (5 steps) to 6.5 min (14 steps) on 16 vCPUs (AMD EPYC), summing to 25 min.", "r²SCAN single point, 14 runs: from 74 s (9 atoms, 1,050 k-points) to 9.8 min (54 atoms, 175 k-points) on 16 vCPUs (AMD EPYC), summing to 74 min.", "r²SCAN single point (9 atoms, 162 k-points): 19 s on 4 vCPUs (AMD EPYC).", "Together these used 27 vCPU-hours.", "Its runs, timed or not, include those on the perfect crystal."]}}